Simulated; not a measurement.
{"formula": "Eu3SbO7", "space_group": "Cmcm", "property": "relaxed structure and formation energy", "method": {"name": "r²SCAN", "program": "our DFT code", "known_error": "On oxides and halides in our tests, it missed measured formation enthalpies by 0.07 eV per atom and volumes by 1% on average. Its competing phases and elements may have used any of our builds. Put on one zero, their energies agreed within 0.13 meV per atom in nine of ten, but about one magnetic run in fifty ended in another state."}, "notes": ["A learned potential took the relaxation's first steps, and DFT finished it. No distortion of lower symmetry was looked for, except any that an order of spins or orbitals brings, so the crystal may be unstable against one.", "The values with spin–orbit coupling rest on a further run, with no atom moved and the spins started along c. All the others leave it out. In our tests on six compounds, our DFT code and VASP differed by 0.01 eV per atom on average in the coupling's effect on the formation energy.", "The hull is built from a list of measured and predicted phases of these elements, in the same method. Most of those were relaxed by a learned potential and then loosely by DFT, which in a few left the potential's cell as it was.", "A label such as Eu1 counts that element's sites, in the structure's order.", "r²SCAN puts Eu's filled 4f levels too high, which narrows the gap of a compound of divalent Eu or closes it, and its volume can be 5% too small. It also binds trivalent Eu too weakly, by about 0.6 eV for each Eu atom beyond its usual error, in our test against measurement.", "Beside the open 4f shell of trivalent Ce, Eu or Yb, the gap in r²SCAN usually opens at the 4f levels, and was 4 to 8 times too narrow in our tests on five oxides.", "r²SCAN can choose the wrong magnetic order, or give one to a crystal that really has none."], "caution": "Some of these results are doubtful; see the notes after them.", "structure": {"cell": {"a": 7.468, "b": 10.716, "c": 7.624}, "sites": [["Eu", "4a", 0, 0, 0], ["Eu", "8g", 0.236, 0.2654, 0.25], ["Sb", "4b", 0, 0.5, 0], ["O", "4c", 0, 0.1362, 0.25], ["O", "4c", 0, 0.438, 0.25], ["O", "4c", 0, 0.8717, 0.25], ["O", "16h", 0.1947, 0.3768, 0.528]], "relaxed_in": "r²SCAN", "before_relaxation": {"source": "a calculated one from the Materials Project", "space_group": "Cmcm", "cell": {"a": 7.464, "b": 10.749, "c": 7.645}, "sites": [["Eu", "4a", 0, 0, 0], ["Eu", "8g", 0.2364, 0.2656, 0.25], ["Sb", "4b", 0, 0.5, 0], ["O", "4c", 0, 0.136, 0.25], ["O", "4c", 0, 0.4386, 0.25], ["O", "4c", 0, 0.8718, 0.25], ["O", "16h", 0.1947, 0.3769, 0.528]]}}, "values": {"formation_energy_eV_per_atom": -2.771, "energy_above_hull_meV_per_atom": 0, "cohesive_energy_eV_per_atom": 5.41, "band_gap_eV": 0.15, "gap_is_direct": true, "least_direct_gap_eV": 0.15, "density_g_per_cm3": 7.51, "volume_Å3_per_atom": 13.87, "magnetic_order": "ferromagnetic", "kind_of_order_is_decided_in_this_method": true, "net_moment_μB_per_formula_unit": 18.0, "formation_energy_with_spin_orbit_eV_per_atom": -2.786, "band_gap_with_spin_orbit_eV": 0.15, "dimensions_of_bonding": 3, "is_polar": false, "nearest_neighbours_Å": {"Sb–O": 1.98, "Eu–O": 2.24}, "neighbours": {"Eu1": "8 O (2 at 2.35, 2 at 2.40 and 4 at 2.64 Å) [distorted EuO₈ cube]", "Eu2": "7 O at 2.24 to 2.55 Å", "Sb": "6 O (4 at 1.98 and 2 at 2.02 Å) [SbO₆ octahedron, angles 83 to 97°]", "O1 and O3": "4 Eu at 2.24 to 2.40 Å", "O2": "2 Sb at 2.02 Å (142° apart) and 2 Eu at 2.55 Å", "O4": "1 Sb at 1.98 Å and 3 Eu (1 at 2.34, 1 at 2.45 and 1 at 2.64 Å)"}, "shortest_distances_of_other_pairs_Å": {"Eu–Eu": 3.52, "Eu–Sb": 3.61, "Sb–Sb": 3.81}, "lowest_mixture_of_other_formulas": [{"formula": "Eu6SbO12", "space_group": "R-3", "share_of_atoms": 0.576, "formation_energy_eV_per_atom": -2.858, "structure_is_by_analogy": true}, {"formula": "Eu5Sb3O14", "space_group": "R-3m", "share_of_atoms": 0.333, "formation_energy_eV_per_atom": -2.626, "structure_is_by_analogy": true}, {"formula": "EuSbO4", "space_group": "P2_1/c", "share_of_atoms": 0.091, "formation_energy_eV_per_atom": -2.328, "structure_is_from": "the Materials Project"}], "energy_above_that_mixture_meV_per_atom": -38}, "notes_on_the_results": {"notes": ["Through its 8 O, Eu1 shares edges with 10 Eu and 2 Sb. Through its 7 O, Eu2 shares edges with 7 Eu and 2 Sb, and corners with 1 Eu and 2 Sb. Through its 6 O, Sb shares edges with 6 Eu, and corners with 4 Eu and 2 Sb (Sb–O–Sb 142°).", "The formation energy is relative to distorted bcc Eu (antiferromagnetic in r²SCAN), rhombohedral Sb and O₂ molecules.", "Another structure of this formula, one built by analogy with a form of Gd₃SbO₇, in space group P-1, lies 9 meV per atom above the crystal.", "The relaxed crystal is itself among the listed phases, one from the Materials Project, and the Materials Project or the COD lists a sample in its space group.", "Its Eu has a moment of about 6 μB, which marks it as trivalent, or nearly so. The real trivalent ion has no moment in its ground state, since its orbital moment, which is left out here, cancels its spin. r²SCAN also puts its one empty majority-spin 4f level at or just above the Fermi level, which closes any real gap or makes it far too narrow.", "The band gap is direct, at the zone-boundary point k = (0, 1, 0). Both edges of the gap belong to the majority spin. Here k is in the reciprocal axes of the conventional cell.", "Spin–orbit coupling changes the gap by at most a third, and on average narrows the direct gaps by under a third of the least one, so the bands are taken not to be inverted by it."]}, "run_times": {"relaxation_and_ground_state": ["Our DFT code, r²SCAN single point, 5 runs (22 atoms, spin-polarised): from 26 s (36 k-points) to 41 s (60 k-points, light settings) on 4 vCPUs (AMD EPYC), summing to 2.6 min.", "Our DFT code, r²SCAN single point, 16 runs (spin-polarised): from 11 s (22 atoms, 72 k-points, light settings) to 2.3 min (88 atoms, 48 k-points) on 16 vCPUs (AMD EPYC), summing to 9.2 min.", "Our DFT code, r²SCAN relaxation (22 atoms, 60 k-points, spin-polarised, 5 steps): 21 s on 16 vCPUs (AMD EPYC).", "Our DFT code, r²SCAN single point with band energies, 3 runs (22 atoms, spin-polarised): from 11 s (48 k-points, bands at 12 k-points) to 36 s (192 k-points, bands at 76 k-points) on 16 vCPUs (AMD EPYC), summing to 66 s.", "Our DFT code, r²SCAN+SOC single point with band energies, 2 runs (22 atoms, 48 k-points): 43 s (bands at 12 k-points) and 43 s (with a search for the band edges over many further k-points) on 16 vCPUs (AMD EPYC).", "Together these used 3.4 vCPU-hours."]}}